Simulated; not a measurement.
{"material": "In₀.₆₈₇₅Ga₀.₃₁₂₅As₀.₆₂₅Sb₀.₃₇₅/MgS₀.₅₆₂₅Te₀.₄₃₇₅ on InAs(110)", "family": "junctions between semiconductors of different families", "design": {"substrate": "InAs", "face": "110", "first": "In0.6875Ga0.3125As0.625Sb0.375", "second": "MgS0.5625Te0.4375"}, "junction": "In₀.₆₈₇₅Ga₀.₃₁₂₅As₀.₆₂₅Sb₀.₃₇₅/MgS₀.₅₆₂₅Te₀.₄₃₇₅ on InAs(110)", "substrate": "InAs", "face": "110", "method": "VASP. Each layer is strained to the substrate's lattice and relaxed in r²SCAN+rVV10. Its band edges are HSE06's, plus the shift that spin–orbit coupling gives the valence edge in r²SCAN. A superlattice of the two, relaxed in r²SCAN, lines them up. An alloy's conduction edge is the centre of its lowest unfolded valley. Its valence edge comes from the centre of its cell's three top levels, split again by the standard three-band formula, with its parents' calculated splitting under this strain and the cell's own strength of spin–orbit coupling.", "check_against_measurements": {"summary": "Against 14 measured junctions between families, the barrier for holes missed by 0.38 eV on average and by up to 0.75. Ten have germanium or its tin alloy as one side, six of them from one laboratory, and all ten steps came out too large in size. Only two join a III–V to a II–VI, and both came out about 0.2 eV too small. The other two, with silicon and copper chloride, came out 0.6 eV too small, and silicon-rich layers were left out of these rules after that was seen. Ten were measured on (001), where the offset depends on the interface's make-up, and all were calculated on (110). Barriers for electrons missed by 0.34 on average, their changes were no better than predicting none, and the gaps weren't scored.", "properties": {"barrier for holes": {"bar": "missed, with values 0.38 eV off on average against a bar of 0.34, though its error in a change is 0.17 where predicting no change has 0.49", "least_change_taken_as_resolved": "0.65 eV"}}, "failed": {"barrier for electrons": "an error in a change of 0.34 eV, against a bar of 0.17 and 0.33 for predicting no change"}}, "limits": "The atoms are at rest and the interfaces abrupt. Each layer is taken as coherent and uniform, whether or not it could be grown so. This method's gaps are mostly too small, by up to about 0.3 eV in cubic III–V compounds, 0.5 in cubic II–VI ones and 0.9 in ZnO, so it can close a narrow gap that is really open. Real interfaces between families mix and dope each other, which is left out. Against the centre of the top levels in cells of 256 atoms, in r²SCAN without spin–orbit coupling, an alloy's valence edge was mostly within 0.04 eV, but up to 0.12 too low in alloys of very unlike anions, whose highest, partly localised level lay up to 0.18 above it. The small cell also mixes the valleys, so the conduction edge can lie 0.3 eV above the cell's lowest level, and is then uncertain by about 0.1.", "definition": "A barrier is the step in energy that a carrier meets in passing from the first layer into the second, as the mean of the superlattice's two interfaces. For electrons it is the second layer's conduction edge less the first's, and for holes the first layer's valence edge less the second's.", "barriers_eV": {"HSE06": {"electrons": 1.169, "holes": 1.346}, "HSE06 with spin–orbit coupling": {"electrons": 1.169, "holes": 1.396}}, "alignment_as_calculated": "of type I, with both carriers in the first layer", "first_layer": {"material": "In0.6875Ga0.3125As0.625Sb0.375", "cell": "one special quasirandom structure of 32 atoms", "unstrained_a_by_Vegards_law_A": 6.118, "mean_strain_in_plane_percent": -0.52, "strain_along_growth_axis_percent": 0.38, "mean_tensile_stress_in_plane_GPa": -0.6, "mean_bond_lengths_A": {"Ga–As": 2.505, "Ga–Sb": 2.639, "In–As": 2.64, "In–Sb": 2.772}, "band_gap_eV": {"HSE06": 0.316, "HSE06 with spin–orbit coupling": 0.167}, "HSE06_valleys_above_conduction_edge_eV": {"Γ": [0.0], "L": [0.97, 0.94, 0.82, 0.85], "Δ": [1.53, 1.53, 1.37], "X": [1.53, 1.53, 1.38]}, "splitting_of_top_two_valence_bands_from_its_parents_under_this_strain_eV": 0.04, "small_cells_own_highest_level_above_the_valence_edge_eV": 0.04, "structure_before_relaxing": {"cell_A": [[8.607, 0.0, 0.0], [0.0, 12.172, 0.0], [0.0, 0.0, 8.679]], "symbols": ["In", "Sb", "In", "Sb", "In", "As", "Ga", "As", "Ga", "As", "In", "As", "Ga", "As", "In", "As", "In", "Sb", "In", "Sb", "In", "As", "In", "Sb", "Ga", "As", "In", "Sb", "In", "As", "Ga", "As"], "positions_A": [[0.0, 0.0, 1.085], [0.0, 1.522, 3.255], [2.152, 3.043, 3.255], [2.152, 4.564, 1.085], [0.0, 0.0, 5.425], [0.0, 1.522, 7.594], [2.152, 3.043, 7.594], [2.152, 4.564, 5.425], [0.0, 6.086, 1.085], [0.0, 7.608, 3.255], [2.152, 9.129, 3.255], [2.152, 10.65, 1.085], [0.0, 6.086, 5.425], [0.0, 7.608, 7.594], [2.152, 9.129, 7.594], [2.152, 10.65, 5.425], [4.303, 0.0, 1.085], [4.303, 1.522, 3.255], [6.455, 3.043, 3.255], [6.455, 4.564, 1.085], [4.303, 0.0, 5.425], [4.303, 1.522, 7.594], [6.455, 3.043, 7.594], [6.455, 4.564, 5.425], [4.303, 6.086, 1.085], [4.303, 7.608, 3.255], [6.455, 9.129, 3.255], [6.455, 10.65, 1.085], [4.303, 6.086, 5.425], [4.303, 7.608, 7.594], [6.455, 9.129, 7.594], [6.455, 10.65, 5.425]]}, "structure_after_relaxing": {"cell_A": [[8.607, 0.0, 0.0], [0.0, 12.172, 0.0], [0.0, 0.0, 8.685]], "symbols": ["In", "Sb", "In", "Sb", "In", "As", "Ga", "As", "Ga", "As", "In", "As", "Ga", "As", "In", "As", "In", "Sb", "In", "Sb", "In", "As", "In", "Sb", "Ga", "As", "In", "Sb", "In", "As", "Ga", "As"], "positions_A": [[0.112, -0.007, 0.946], [0.034, 1.452, 3.283], [2.128, 3.252, 3.365], [2.155, 4.717, 0.963], [0.001, -0.145, 5.558], [0.128, 1.585, 7.556], [2.125, 3.083, 7.517], [2.056, 4.658, 5.583], [0.004, 6.255, 1.042], [0.047, 7.469, 3.29], [2.134, 9.094, 3.24], [2.147, 10.564, 1.054], [0.093, 6.163, 5.488], [-0.06, 7.576, 7.575], [2.14, 9.052, 7.613], [2.156, 10.53, 5.456], [4.199, -0.004, 0.952], [4.263, 1.486, 3.294], [6.469, 3.113, 3.224], [6.451, 4.768, 1.034], [4.302, -0.134, 5.557], [4.161, 1.608, 7.55], [6.46, 2.953, 7.604], [6.542, 4.69, 5.456], [4.301, 6.271, 1.035], [4.268, 7.553, 3.182], [6.481, 9.005, 3.344], [6.471, 10.531, 0.963], [4.204, 6.178, 5.47], [4.379, 7.655, 7.664], [6.479, 8.971, 7.532], [6.453, 10.47, 5.575]]}}, "second_layer": {"material": "MgS0.5625Te0.4375", "cell": "one special quasirandom structure of 32 atoms", "unstrained_a_by_Vegards_law_A": 5.999, "mean_strain_in_plane_percent": 1.45, "strain_along_growth_axis_percent": -1.25, "mean_tensile_stress_in_plane_GPa": 1.5, "mean_bond_lengths_A": {"Mg–S": 2.503, "Mg–Te": 2.773}, "band_gap_eV": {"HSE06": 2.831, "HSE06 with spin–orbit coupling": 2.732}, "HSE06_valleys_above_conduction_edge_eV": {"Γ": [0.0], "X": [0.49, 0.48, 0.45], "Δ": [0.66, 0.66, 0.6], "L": [1.31, 1.31, 1.4, 1.4]}, "splitting_of_top_two_valence_bands_from_its_parents_under_this_strain_eV": 0.1, "small_cells_own_highest_level_above_the_valence_edge_eV": 0.085, "structure_before_relaxing": {"cell_A": [[8.607, 0.0, 0.0], [0.0, 12.172, 0.0], [0.0, 0.0, 8.411]], "symbols": ["Mg", "S", "Mg", "S", "Mg", "Te", "Mg", "S", "Mg", "S", "Mg", "S", "Mg", "Te", "Mg", "Te", "Mg", "S", "Mg", "S", "Mg", "S", "Mg", "Te", "Mg", "S", "Mg", "Te", "Mg", "Te", "Mg", "Te"], "positions_A": [[0.0, 0.0, 1.051], [0.0, 1.522, 3.154], [2.152, 3.043, 3.154], [2.152, 4.564, 1.051], [0.0, 0.0, 5.257], [0.0, 1.522, 7.36], [2.152, 3.043, 7.36], [2.152, 4.564, 5.257], [0.0, 6.086, 1.051], [0.0, 7.608, 3.154], [2.152, 9.129, 3.154], [2.152, 10.65, 1.051], [0.0, 6.086, 5.257], [0.0, 7.608, 7.36], [2.152, 9.129, 7.36], [2.152, 10.65, 5.257], [4.303, 0.0, 1.051], [4.303, 1.522, 3.154], [6.455, 3.043, 3.154], [6.455, 4.564, 1.051], [4.303, 0.0, 5.257], [4.303, 1.522, 7.36], [6.455, 3.043, 7.36], [6.455, 4.564, 5.257], [4.303, 6.086, 1.051], [4.303, 7.608, 3.154], [6.455, 9.129, 3.154], [6.455, 10.65, 1.051], [4.303, 6.086, 5.257], [4.303, 7.608, 7.36], [6.455, 9.129, 7.36], [6.455, 10.65, 5.257]]}, "structure_after_relaxing": {"cell_A": [[8.607, 0.0, 0.0], [0.0, 12.172, 0.0], [0.0, 0.0, 8.378]], "symbols": ["Mg", "S", "Mg", "S", "Mg", "Te", "Mg", "S", "Mg", "S", "Mg", "S", "Mg", "Te", "Mg", "Te", "Mg", "S", "Mg", "S", "Mg", "S", "Mg", "Te", "Mg", "S", "Mg", "Te", "Mg", "Te", "Mg", "Te"], "positions_A": [[0.184, 0.002, 1.249], [0.057, 1.658, 3.075], [2.173, 3.027, 3.134], [2.184, 4.522, 1.149], [0.001, 0.191, 5.043], [0.059, 1.652, 7.395], [2.311, 3.289, 7.345], [2.189, 4.514, 5.144], [0.004, 5.808, 1.216], [0.058, 7.5, 3.063], [2.164, 8.97, 2.935], [2.186, 10.725, 1.145], [0.215, 6.024, 5.049], [0.081, 7.492, 7.389], [2.156, 9.325, 7.512], [2.197, 10.71, 5.128], [4.104, 0.165, 1.082], [4.245, 1.635, 3.088], [6.435, 2.852, 2.952], [6.42, 4.514, 1.133], [4.299, 0.357, 5.238], [4.225, 1.663, 7.402], [6.272, 3.069, 7.514], [6.449, 4.528, 5.152], [4.3, 5.857, 1.257], [4.237, 7.52, 3.08], [6.432, 8.762, 3.12], [6.411, 10.736, 1.147], [4.127, 6.04, 5.04], [4.235, 7.492, 7.393], [6.464, 9.097, 7.342], [6.409, 10.711, 5.137]]}}, "superlattice_before_relaxing": {"cell_A": [[8.607, 0.0, 0.0], [0.0, 12.172, 0.0], [0.0, 0.0, 34.126]], "symbols": ["In", "Sb", "In", "Sb", "In", "As", "Ga", "As", "Ga", "As", "In", "As", "Ga", "As", "In", "As", "In", "Sb", "In", "Sb", "In", "As", "In", "Sb", "Ga", "As", "In", "Sb", "In", "As", "Ga", "As", "In", "Sb", "In", "Sb", "In", "As", "Ga", "As", "Ga", "As", "In", "As", "Ga", "As", "In", "As", "In", "Sb", "In", "Sb", "In", "As", "In", "Sb", "Ga", "As", "In", "Sb", "In", "As", "Ga", "As", "Mg", "S", "Mg", "S", "Mg", "Te", "Mg", "S", "Mg", "S", "Mg", "S", "Mg", "Te", "Mg", "Te", "Mg", "S", "Mg", "S", "Mg", "S", "Mg", "Te", "Mg", "S", "Mg", "Te", "Mg", "Te", "Mg", "Te", "Mg", "S", "Mg", "S", "Mg", "Te", "Mg", "S", "Mg", "S", "Mg", "S", "Mg", "Te", "Mg", "Te", "Mg", "S", "Mg", "S", "Mg", "S", "Mg", "Te", "Mg", "S", "Mg", "Te", "Mg", "Te", "Mg", "Te"], "positions_A": [[0.112, 12.165, 0.946], [0.034, 1.452, 3.283], [2.128, 3.252, 3.365], [2.155, 4.717, 0.963], [0.001, 12.027, 5.558], [0.128, 1.585, 7.556], [2.125, 3.083, 7.517], [2.056, 4.658, 5.583], [0.004, 6.255, 1.042], [0.047, 7.469, 3.29], [2.134, 9.094, 3.24], [2.147, 10.564, 1.054], [0.093, 6.163, 5.488], [8.547, 7.576, 7.575], [2.14, 9.052, 7.613], [2.156, 10.53, 5.456], [4.199, 12.168, 0.952], [4.263, 1.486, 3.294], [6.469, 3.113, 3.224], [6.451, 4.768, 1.034], [4.302, 12.038, 5.557], [4.161, 1.608, 7.55], [6.46, 2.953, 7.604], [6.542, 4.69, 5.456], [4.301, 6.271, 1.035], [4.268, 7.553, 3.182], [6.481, 9.005, 3.344], [6.471, 10.531, 0.963], [4.204, 6.178, 5.47], [4.379, 7.655, 7.664], [6.479, 8.971, 7.532], [6.453, 10.47, 5.575], [0.112, 12.165, 9.631], [0.034, 1.452, 11.969], [2.128, 3.252, 12.05], [2.155, 4.717, 9.649], [0.001, 12.027, 14.243], [0.128, 1.585, 16.242], [2.125, 3.083, 16.203], [2.056, 4.658, 14.268], [0.004, 6.255, 9.728], [0.047, 7.469, 11.975], [2.134, 9.094, 11.926], [2.147, 10.564, 9.74], [0.093, 6.163, 14.173], [8.547, 7.576, 16.261], [2.14, 9.052, 16.299], [2.156, 10.53, 14.141], [4.199, 12.168, 9.637], [4.263, 1.486, 11.979], [6.469, 3.113, 11.91], [6.451, 4.768, 9.719], [4.302, 12.038, 14.242], [4.161, 1.608, 16.235], [6.46, 2.953, 16.289], [6.542, 4.69, 14.142], [4.301, 6.271, 9.721], [4.268, 7.553, 11.867], [6.481, 9.005, 12.029], [6.471, 10.531, 9.648], [4.204, 6.178, 14.156], [4.379, 7.655, 16.349], [6.479, 8.971, 16.217], [6.453, 10.47, 14.26], [0.184, 0.002, 18.62], [0.057, 1.658, 20.446], [2.173, 3.027, 20.505], [2.184, 4.522, 18.52], [0.001, 0.191, 22.414], [0.059, 1.652, 24.765], [2.311, 3.289, 24.716], [2.189, 4.514, 22.514], [0.004, 5.808, 18.587], [0.058, 7.5, 20.434], [2.164, 8.97, 20.306], [2.186, 10.725, 18.516], [0.215, 6.024, 22.42], [0.081, 7.492, 24.759], [2.156, 9.325, 24.882], [2.197, 10.71, 22.499], [4.104, 0.165, 18.452], [4.245, 1.635, 20.459], [6.435, 2.852, 20.322], [6.42, 4.514, 18.503], [4.299, 0.357, 22.608], [4.225, 1.663, 24.773], [6.272, 3.069, 24.884], [6.449, 4.528, 22.523], [4.3, 5.857, 18.628], [4.237, 7.52, 20.45], [6.432, 8.762, 20.491], [6.411, 10.736, 18.518], [4.127, 6.04, 22.41], [4.235, 7.492, 24.764], [6.464, 9.097, 24.713], [6.409, 10.711, 22.508], [0.184, 0.002, 26.998], [0.057, 1.658, 28.823], [2.173, 3.027, 28.883], [2.184, 4.522, 26.897], [0.001, 0.191, 30.791], [0.059, 1.652, 33.143], [2.311, 3.289, 33.094], [2.189, 4.514, 30.892], [0.004, 5.808, 26.965], [0.058, 7.5, 28.812], [2.164, 8.97, 28.684], [2.186, 10.725, 26.894], [0.215, 6.024, 30.798], [0.081, 7.492, 33.137], [2.156, 9.325, 33.26], [2.197, 10.71, 30.877], [4.104, 0.165, 26.83], [4.245, 1.635, 28.837], [6.435, 2.852, 28.7], [6.42, 4.514, 26.881], [4.299, 0.357, 30.986], [4.225, 1.663, 33.15], [6.272, 3.069, 33.262], [6.449, 4.528, 30.901], [4.3, 5.857, 27.006], [4.237, 7.52, 28.828], [6.432, 8.762, 28.869], [6.411, 10.736, 26.895], [4.127, 6.04, 30.788], [4.235, 7.492, 33.141], [6.464, 9.097, 33.091], [6.409, 10.711, 30.885]]}, "superlattice_after_relaxing": {"cell_A": [[8.607, 0.0, 0.0], [0.0, 12.172, 0.0], [0.0, 0.0, 34.126]], "symbols": ["In", "Sb", "In", "Sb", "In", "As", "Ga", "As", "Ga", "As", "In", "As", "Ga", "As", "In", "As", "In", "Sb", "In", "Sb", "In", "As", "In", "Sb", "Ga", "As", "In", "Sb", "In", "As", "Ga", "As", "In", "Sb", "In", "Sb", "In", "As", "Ga", "As", "Ga", "As", "In", "As", "Ga", "As", "In", "As", "In", "Sb", "In", "Sb", "In", "As", "In", "Sb", "Ga", "As", "In", "Sb", "In", "As", "Ga", "As", "Mg", "S", "Mg", "S", "Mg", "Te", "Mg", "S", "Mg", "S", "Mg", "S", "Mg", "Te", "Mg", "Te", "Mg", "S", "Mg", "S", "Mg", "S", "Mg", "Te", "Mg", "S", "Mg", "Te", "Mg", "Te", "Mg", "Te", "Mg", "S", "Mg", "S", "Mg", "Te", "Mg", "S", "Mg", "S", "Mg", "S", "Mg", "Te", "Mg", "Te", "Mg", "S", "Mg", "S", "Mg", "S", "Mg", "Te", "Mg", "S", "Mg", "Te", "Mg", "Te", "Mg", "Te"], "positions_A": [[0.108, 12.129, 1.145], [0.031, 1.542, 3.398], [2.119, 3.336, 3.529], [2.18, 4.713, 1.115], [-0.0, 12.127, 5.68], [0.129, 1.685, 7.681], [2.128, 3.18, 7.653], [2.05, 4.759, 5.729], [0.022, 6.173, 1.385], [0.043, 7.592, 3.454], [2.142, 9.221, 3.304], [2.185, 10.611, 1.058], [0.085, 6.266, 5.628], [8.546, 7.669, 7.705], [2.142, 9.147, 7.719], [2.148, 10.622, 5.553], [4.205, 12.245, 1.049], [4.26, 1.597, 3.374], [6.473, 3.213, 3.261], [6.431, 4.786, 1.014], [4.301, 12.124, 5.639], [4.163, 1.7, 7.643], [6.459, 3.055, 7.715], [6.551, 4.762, 5.534], [4.287, 6.23, 1.387], [4.274, 7.682, 3.369], [6.476, 9.14, 3.485], [6.435, 10.594, 1.092], [4.214, 6.254, 5.614], [4.381, 7.745, 7.788], [6.478, 9.061, 7.666], [6.457, 10.571, 5.722], [0.118, 12.268, 9.758], [0.038, 1.544, 12.108], [2.133, 3.339, 12.206], [2.162, 4.801, 9.796], [0.006, 12.169, 14.422], [0.152, 1.619, 16.509], [2.129, 3.12, 16.315], [2.062, 4.758, 14.42], [0.008, 6.336, 9.838], [0.05, 7.572, 12.052], [2.138, 9.206, 12.049], [2.151, 10.663, 9.85], [0.102, 6.279, 14.226], [8.541, 7.592, 16.312], [2.155, 9.059, 16.324], [2.16, 10.662, 14.27], [4.2, 12.274, 9.748], [4.263, 1.57, 12.115], [6.467, 3.2, 12.068], [6.449, 4.851, 9.859], [4.305, 12.184, 14.429], [4.147, 1.647, 16.518], [6.466, 2.962, 16.406], [6.548, 4.784, 14.314], [4.303, 6.367, 9.837], [4.274, 7.663, 11.96], [6.486, 9.12, 12.126], [6.473, 10.642, 9.759], [4.208, 6.288, 14.224], [4.398, 7.664, 16.446], [6.476, 8.994, 16.183], [6.457, 10.601, 14.338], [0.223, -0.033, 18.511], [0.056, 1.59, 20.364], [2.159, 2.976, 20.362], [2.151, 4.493, 18.345], [0.004, 0.123, 22.318], [0.05, 1.574, 24.661], [2.303, 3.201, 24.586], [2.179, 4.435, 22.388], [-0.004, 5.886, 18.347], [0.068, 7.413, 20.327], [2.16, 8.846, 20.249], [2.156, 10.581, 18.468], [0.2, 5.923, 22.299], [0.065, 7.413, 24.637], [2.146, 9.23, 24.762], [2.195, 10.638, 22.404], [4.1, -0.028, 18.549], [4.249, 1.577, 20.444], [6.45, 2.795, 20.254], [6.459, 4.523, 18.487], [4.285, 0.292, 22.554], [4.226, 1.592, 24.689], [6.273, 3.002, 24.777], [6.432, 4.467, 22.442], [4.313, 5.875, 18.376], [4.236, 7.424, 20.325], [6.45, 8.643, 20.369], [6.476, 10.58, 18.344], [4.107, 5.966, 22.287], [4.234, 7.418, 24.644], [6.457, 9.033, 24.551], [6.401, 10.646, 22.341], [0.191, -0.102, 26.861], [0.058, 1.563, 28.683], [2.16, 2.949, 28.708], [2.179, 4.457, 26.75], [-0.006, 0.093, 30.64], [0.04, 1.608, 32.956], [2.34, 3.172, 32.858], [2.18, 4.435, 30.711], [0.001, 5.741, 26.855], [0.061, 7.398, 28.734], [2.163, 8.848, 28.55], [2.189, 10.622, 26.769], [0.198, 5.919, 30.732], [0.06, 7.446, 33.081], [2.146, 9.218, 33.064], [2.178, 10.616, 30.7], [4.108, 0.057, 26.699], [4.242, 1.554, 28.683], [6.449, 2.755, 28.543], [6.422, 4.445, 26.756], [4.282, 0.235, 30.793], [4.229, 1.549, 32.931], [6.236, 2.978, 33.027], [6.435, 4.454, 30.706], [4.299, 5.781, 26.886], [4.243, 7.429, 28.73], [6.449, 8.664, 28.756], [6.418, 10.63, 26.768], [4.113, 5.959, 30.697], [4.237, 7.447, 33.061], [6.453, 9.039, 32.987], [6.407, 10.621, 30.762]]}, "run_times": ["r²SCAN+rVV10 relaxation of a strained layer in VASP, 2 runs (32 atoms): 2,662 to 5,325 s each on 16 vCPUs (AMD EPYC).", "r²SCAN and HSE06 levels of a strained layer in VASP, 2 runs (32 atoms): 1,921 to 2,778 s each on 16 vCPUs (AMD EPYC).", "r²SCAN levels of a strained layer, without and with spin–orbit coupling, in VASP, 2 runs (32 atoms): 436 to 938 s each on 16 vCPUs (AMD EPYC).", "r²SCAN relaxation of the superlattice in VASP, 2 runs (128 atoms): 4,678 to 5,314 s each on 60 vCPUs (AMD EPYC)."]}